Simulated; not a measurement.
{"formula": "KLa(SO4)2·H2O", "space_group": "P3_221", "property": "elastic stiffness", "method": {"name": "r²SCAN, from the stresses under small strains with the atoms relaxed, at 0 K", "program": "dft", "known_error": "In our tests of r²SCAN on semiconductors and insulators without moments, the bulk modulus was typically 6% from the measured one (167 crystals), and the shear modulus 4%, mostly too high (57)."}, "notes": ["The remaining notes are on the crystal's structure and ground state.", "The gap in r²SCAN is typically 20 to 30% too narrow, by our tests."], "caution": "Some of these results are doubtful; see the notes after them.", "values": {"bulk_modulus_GPa": null, "shear_modulus_GPa": null, "young_modulus_GPa": null, "poisson_ratio": null, "elastically_stable": null, "elastic_constants_GPa": null, "density_g_per_cm3": 3.25}, "structure": {"cell": {"a": 7.206, "c": 13.243}, "sites": [["K", "3a", 0.4488, 0, "2/3"], ["La", "3b", 0.4364, 0, "1/6"], ["H", "6c", 0.041, 0.955, 0.4576], ["S", "6c", 0.0043, 0.4418, 0.592], ["O", "3b", 0.0819, 0, "1/6"], ["O", "6c", 0.1143, 0.6239, 0.6631], ["O", "6c", 0.1197, 0.3689, 0.0102], ["O", "6c", 0.1376, 0.6132, 0.143], ["O", "6c", 0.1601, 0.4138, 0.5305]], "relaxed_in": "r²SCAN", "starting_structure": "a calculated one from the Materials Project"}, "ground_state": {"method": "r²SCAN", "program": "dft", "energy_above_hull_meV_per_atom": 8, "magnetic_order": "none"}, "notes_on_the_results": {"notes": ["A strain of about 1% moves atoms by up to 0.44 Å, too far for the stresses to be taken as linear in it, so there are no reliable elastic constants. The crystal is very soft along that motion, or unstable. Atoms of the site H move furthest, one of them roughly along [11−1], under the strain ε₃ = −1%, ε₄ = −0.8%, ε₅ = +1.3% (x along a and y in the plane of a and b).", "A linear fit to the stresses all the same gives, in GPa, C₁₁ = 69.3, C₁₂ = 28.5, C₁₃ = 21.6, C₃₃ = 110, C₄₄ = −5.9, C₁₄ = 3.3 (atoms relaxed under strains of about 1%, x along a and y in the plane of a and b). By those the crystal would be mechanically unstable, but such a fit can't show that it is. These numbers may be far off, and don't count as results."]}, "run_times": {"this_property": ["r²SCAN relaxation in a fixed cell for the elastic constants, 4 runs (45 atoms, 36 k-points): from 91 s (10 steps) to 2.1 min (12 steps) on 16 vCPUs (AMD EPYC), summing to 7.6 min."]}}